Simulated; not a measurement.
{"material": "amorphous SiO₂/largely crystalline HfO₂ with an oxide layer of 75% Dy and 25% Sr", "family": "dipole layers between amorphous silica and largely crystalline hafnia", "design": {"dopant": "Dy", "codopant": "Sr", "share": 25}, "added_cations_1e14_per_cm2": {"Dy": 5.44, "Sr": 1.81}, "method": "Learned potentials made this structure. NEP89 quenched the two films, and PET-MAD relaxed them, and then, with every mass set to 25 u, melted the middle of the stack at 5000 K, held it at 3200 K for 4.5 ps, cooled it to 1400 K in 9 ps and then to 100 K, and relaxed it. r²SCAN in our DFT code at 500 eV (PAW, Γ point, dipole correction) then relaxed it for up to 12 steps, towards 0.12 eV/Å. Atoms tagged 0 stayed where the potentials put them, and those tagged 2 moved as one body. The undoped stacks' and crystalline oxides' values were calculated beforehand in our DFT code, with the same PAW files. A threshold shift is the vacuum step of a blank, which is the same stack with a layer of HfO₂, less this stack's. The learned potential is poor for open 4f shells, so it melted Y in place of Dy, and only the DFT relaxation tells the two apart. There Dy is trivalent, with its 4f electrons held in the core, so their levels are left out of the gap.", "check_against_measurements": "This method missed its check: for six elements, differences between mean shifts were 0.32 V off, where 0.25 was allowed and predicting no change gives 0.44. That supports a large change's direction, and not its size. The other quantities are unchecked. Measured with Dy alone, in other stacks: about −0.25 V from a 1 nm cap, of which an unknown share reached the interface (Van Elshocht et al., Journal of Vacuum Science and Technology B 27, 209, 2009). Measured with Sr alone, in other stacks: the most negative of five caps of unknown dose (Kirsch et al., Applied Physics Letters, 2008), whose shifts were 0.25 to 0.6 V in size (Sivasubramani et al., VLSI Symposium 2007).", "limits": "There is no silicon channel, gate metal or fixed charge, and the layer was put at the interface by hand. The potentials have no explicit long-range electrostatics. PET-MAD's energies favour large dipoles more than r²SCAN's do, so it probably exaggerates differences between layers. The slab's free faces can set its gap. The melt's height is fixed by an assumed volume for each oxide, which the added thickness mostly repeats.", "note": "This is one small glass. Its step scatters from glass to glass by 0.6 to 1.2 V, depending on the layer, so only the mean of many is a prediction. A state's shares are as our DFT code divides it among the atoms, and another division would give other shares.", "caution": "Some of these results are doubtful; see the notes after them.", "zero_of_the_shifts": "The blank only adds HfO₂ to HfO₂, which should shift nothing, yet its vacuum step lies 0.26 ± 0.05 V from that of the stack with no layer, for an unknown cause. So the zero of these shifts is unsure by about that much, and those from the blank were mostly more negative than the measured ones.", "threshold_shift_of_all_cells_V": {"mean": -0.654, "standard_error": 0.077, "cells": 128, "mean_from_the_stack_with_no_layer": -0.39}, "r2SCAN": {"vacuum_step_hafnia_less_silica_eV": -0.53, "slab_gap_eV": 3.868, "highest_filled_state_shares": {"O": 0.94, "Si": 0.0, "Hf": 0.03, "Dy": 0.02, "Sr": 0.01}, "lowest_empty_state_shares": {"O": 0.54, "Si": 0.02, "Hf": 0.1, "Dy": 0.31, "Sr": 0.03}, "threshold_shift_V": -1.261, "largest_force_left_eV_per_angstrom": 0.092, "dopants": {"Dy": {"effective_coordination_number": 5.35, "oxygen_bond_angstrom": 2.26, "share_of_its_oxygens_on_Si": 0.43, "share_of_its_oxygens_on_Hf": 0.57}, "Sr": {"effective_coordination_number": 5.5, "oxygen_bond_angstrom": 2.579, "share_of_its_oxygens_on_Si": 0.67, "share_of_its_oxygens_on_Hf": 0.33}}, "Si_O_Si_bridges": 43, "oxygens_on_one_Si": 10, "O_O_bonds": 0}, "structure_from_the_learned_potentials": {"cell_angstrom": [10.5, 10.5, 29.0], "elements": "O O Si O Si O Si O O O O Si O Si O O Si O O O O O O Si O O O O Si O O O Si Si Si O O Si O O Si O Si O O Si Si O O Si O Si Si O Si Si O O O O O O O O O O O Si O O Si Si Hf O O Hf O Hf Hf O O O O O O Hf O Hf O O O O O Hf Hf O Hf Hf O O Hf Hf O O Hf Hf Hf O O Hf O Hf O O O O O O Hf Hf O O O Hf O Hf O O O O O O O O O O O O Hf O O O Hf Hf O O O Dy O O Sr Dy O Dy O Dy Dy Sr O Dy O O O", "tags": "1110001100010010101011111100111101111010010011000101000010111001101101012222221122122222112122221221112112112121112222121212112111211111211211211111111111111111111", "positions_angstrom": [[6.512, 10.386, 14.267], [3.231, 5.88, 9.824], [0.402, 6.488, 12.74], [10.055, 2.446, 8.868], [4.059, 4.326, 5.918], [10.076, 6.903, 7.71], [2.426, 7.052, 10.618], [9.174, 1.505, 12.371], [9.13, 8.247, 5.831], [6.52, 6.773, 7.673], [8.006, 0.011, 5.763], [4.854, 8.244, 11.145], [5.602, 4.932, 5.852], [1.937, 6.441, 5.61], [1.22, 7.503, 9.65], [5.473, 0.71, 6.5], [6.03, 6.13, 12.766], [7.048, 4.171, 7.905], [7.413, 6.517, 12.031], [9.766, 10.467, 7.616], [8.795, 0.45, 10.103], [5.508, 8.124, 9.698], [4.102, 0.924, 10.447], [3.249, 1.657, 9.355], [3.698, 3.241, 9.576], [10.433, 10.445, 14.178], [3.003, 5.303, 5.072], [2.064, 6.485, 7.235], [9.862, 1.422, 13.863], [5.864, 4.408, 10.339], [1.429, 4.185, 8.932], [4.842, 6.821, 11.921], [3.913, 1.186, 6.344], [8.441, 6.565, 10.782], [7.22, 4.136, 9.574], [5.448, 9.347, 12.115], [1.865, 6.637, 12.064], [9.46, 9.825, 6.126], [7.826, 2.781, 10.286], [7.665, 1.368, 7.958], [1.809, 9.397, 5.868], [8.061, 7.763, 9.735], [6.841, 5.403, 6.85], [6.835, 9.361, 7.876], [9.859, 6.763, 11.534], [0.741, 2.978, 9.754], [6.793, 7.977, 8.732], [0.389, 10.054, 5.342], [3.007, 0.001, 5.635], [5.728, 0.238, 12.925], [3.948, 2.685, 5.626], [3.008, 4.566, 8.895], [1.074, 7.456, 8.071], [0.328, 6.162, 5.305], [9.141, 1.09, 8.632], [9.542, 6.713, 6.183], [0.792, 2.289, 13.581], [3.537, 4.511, 7.399], [6.632, 1.193, 11.875], [4.369, 1.084, 13.104], [8.41, 5.218, 9.911], [3.166, 1.264, 7.79], [1.465, 8.93, 7.43], [2.734, 3.513, 12.41], [3.242, 8.453, 10.895], [2.218, 7.992, 5.106], [8.893, 2.134, 14.902], [8.101, 1.471, 11.189], [8.254, 5.712, 6.07], [1.7, 1.648, 9.945], [6.946, 0.243, 7.006], [1.16, 3.569, 12.628], [9.873, 8.827, 23.491], [2.869, 2.33, 21.922], [8.118, 4.734, 23.917], [8.122, 0.92, 22.402], [9.867, 2.332, 21.919], [4.62, 0.92, 22.405], [4.577, 5.216, 18.541], [4.431, 4.956, 16.385], [2.87, 7.577, 21.905], [1.121, 9.972, 23.923], [8.623, 7.205, 16.017], [8.124, 9.976, 23.923], [9.871, 5.05, 22.103], [6.372, 8.828, 23.495], [6.37, 10.304, 22.113], [1.123, 6.165, 22.385], [6.057, 6.641, 14.306], [2.986, 3.88, 18.153], [4.618, 9.975, 23.928], [9.959, 1.15, 18.346], [9.876, 7.578, 21.903], [2.872, 3.583, 23.503], [6.37, 3.586, 23.498], [8.119, 2.29, 23.874], [2.864, 2.624, 19.797], [9.869, 3.584, 23.501], [9.872, 10.304, 22.107], [6.13, 6.699, 18.127], [4.5, 10.451, 18.464], [5.96, 4.727, 15.213], [4.622, 2.288, 23.879], [6.888, 1.465, 18.121], [6.333, 7.907, 19.777], [1.121, 0.919, 22.401], [9.827, 2.452, 19.875], [1.156, 6.422, 20.252], [1.121, 7.529, 23.861], [9.912, 7.678, 19.754], [1.121, 4.728, 23.919], [1.26, 5.221, 18.336], [10.219, 9.088, 17.97], [8.181, 10.108, 16.455], [6.371, 5.051, 22.097], [8.124, 7.535, 23.856], [6.366, 2.33, 21.918], [2.873, 5.048, 22.105], [2.872, 7.831, 19.808], [8.122, 6.168, 22.383], [2.855, 6.494, 18.266], [4.622, 4.732, 23.919], [8.062, 6.486, 20.21], [2.871, 8.826, 23.493], [1.171, 1.19, 20.327], [8.21, 10.421, 18.456], [1.117, 2.285, 23.876], [4.616, 6.454, 20.243], [6.158, 3.991, 18.201], [7.756, 4.583, 16.016], [6.373, 7.581, 21.904], [1.101, 8.957, 20.129], [0.955, 3.671, 19.645], [8.125, 1.173, 20.304], [4.742, 0.79, 16.659], [8.304, 3.682, 19.598], [4.624, 7.534, 23.856], [2.824, 9.287, 18.216], [6.437, 2.652, 19.71], [2.871, 10.302, 22.109], [9.976, 6.248, 18.311], [4.579, 3.745, 20.082], [4.621, 6.167, 22.384], [1.148, 10.391, 18.731], [5.44, 2.835, 15.117], [5.793, 4.546, 13.073], [0.34, 3.476, 11.218], [9.684, 5.404, 15.315], [0.709, 4.648, 16.545], [0.112, 7.255, 14.107], [2.309, 0.356, 12.18], [4.792, 3.009, 11.703], [0.394, 4.898, 13.286], [6.987, 1.434, 15.808], [8.232, 8.921, 19.804], [9.849, 8.894, 15.718], [3.661, 2.654, 16.358], [6.451, 8.37, 15.957], [4.649, 1.234, 20.056], [7.918, 5.379, 18.187], [2.665, 1.339, 18.203], [4.572, 8.964, 20.046], [6.272, 9.398, 18.263]]}, "structure_after_r2SCAN": {"cell_angstrom": [10.5, 10.5, 29.0], "elements": "O O Si O Si O Si O O O O Si O Si O O Si O O O O O O Si O O O O Si O O O Si Si Si O O Si O O Si O Si O O Si Si O O Si O Si Si O Si Si O O O O O O O O O O O Si O O Si Si Hf O O Hf O Hf Hf O O O O O O Hf O Hf O O O O O Hf Hf O Hf Hf O O Hf Hf O O Hf Hf Hf O O Hf O Hf O O O O O O Hf Hf O O O Hf O Hf O O O O O O O O O O O O Hf O O O Hf Hf O O O Dy O O Sr Dy O Dy O Dy Dy Sr O Dy O O O", "tags": "1110001100010010101011111100111101111010010011000101000010111001101101012222221122122222112122221221112112112121112222121212112111211111211211211111111111111111111", "positions_angstrom": [[6.635, 10.361, 14.261], [3.29, 5.88, 9.791], [0.465, 6.444, 12.695], [10.055, 2.446, 8.868], [4.059, 4.326, 5.918], [10.076, 6.903, 7.71], [2.474, 7.038, 10.586], [9.242, 1.472, 12.368], [9.13, 8.247, 5.831], [6.52, 6.773, 7.673], [8.006, 0.011, 5.763], [4.888, 8.24, 11.19], [5.602, 4.932, 5.852], [1.937, 6.441, 5.61], [1.252, 7.492, 9.643], [5.473, 0.71, 6.5], [6.121, 6.124, 12.767], [7.048, 4.171, 7.905], [7.446, 6.527, 11.948], [9.766, 10.467, 7.616], [8.805, 0.442, 10.096], [5.551, 8.109, 9.746], [4.134, 0.906, 10.442], [3.273, 1.646, 9.36], [3.744, 3.223, 9.568], [10.663, 10.381, 14.069], [3.003, 5.303, 5.072], [2.064, 6.485, 7.235], [10.044, 1.353, 13.806], [5.899, 4.421, 10.326], [1.465, 4.172, 8.927], [4.885, 6.842, 12.009], [3.913, 1.186, 6.344], [8.494, 6.56, 10.727], [7.254, 4.133, 9.57], [5.425, 9.381, 12.148], [1.921, 6.582, 12.016], [9.46, 9.825, 6.126], [7.85, 2.782, 10.307], [7.665, 1.368, 7.958], [1.809, 9.397, 5.868], [8.106, 7.757, 9.681], [6.841, 5.403, 6.85], [6.835, 9.361, 7.876], [9.909, 6.723, 11.503], [0.762, 2.967, 9.739], [6.793, 7.977, 8.732], [0.389, 10.054, 5.342], [3.007, 0.001, 5.635], [5.798, 0.251, 12.966], [3.948, 2.685, 5.626], [3.045, 4.546, 8.903], [1.074, 7.456, 8.071], [0.328, 6.162, 5.305], [9.141, 1.09, 8.632], [9.542, 6.713, 6.183], [0.947, 2.231, 13.461], [3.537, 4.511, 7.399], [6.684, 1.181, 11.883], [4.449, 1.121, 13.149], [8.458, 5.205, 9.868], [3.166, 1.264, 7.79], [1.465, 8.93, 7.43], [2.818, 3.576, 12.315], [3.284, 8.43, 10.888], [2.218, 7.992, 5.106], [9.165, 2.056, 14.917], [8.15, 1.466, 11.202], [8.254, 5.712, 6.07], [1.725, 1.646, 9.943], [6.946, 0.243, 7.006], [1.251, 3.557, 12.565], [10.248, 8.8, 23.466], [3.244, 2.302, 21.898], [8.493, 4.706, 23.893], [8.496, 0.892, 22.378], [10.242, 2.304, 21.895], [4.995, 0.892, 22.381], [4.95, 5.17, 18.537], [4.782, 4.882, 16.385], [3.244, 7.55, 21.881], [1.496, 9.944, 23.898], [8.927, 7.147, 16.106], [8.499, 9.948, 23.899], [10.246, 5.023, 22.078], [6.746, 8.801, 23.47], [6.744, 10.277, 22.089], [1.498, 6.138, 22.361], [6.286, 6.608, 14.305], [3.352, 3.837, 18.145], [4.992, 9.948, 23.904], [10.324, 1.118, 18.314], [10.251, 7.55, 21.878], [3.246, 3.556, 23.479], [6.745, 3.559, 23.474], [8.494, 2.262, 23.85], [3.232, 2.585, 19.786], [10.244, 3.557, 23.477], [10.247, 10.277, 22.082], [6.482, 6.666, 18.107], [4.861, 10.408, 18.478], [6.267, 4.672, 15.179], [4.997, 2.26, 23.854], [7.249, 1.424, 18.099], [6.703, 7.87, 19.764], [1.496, 0.891, 22.377], [10.2, 2.42, 19.853], [1.538, 6.387, 20.221], [1.496, 7.502, 23.837], [10.276, 7.641, 19.728], [1.496, 4.7, 23.894], [1.636, 5.182, 18.321], [10.564, 9.061, 17.93], [8.481, 10.041, 16.41], [6.746, 5.024, 22.073], [8.499, 7.508, 23.832], [6.741, 2.303, 21.894], [3.248, 5.021, 22.08], [3.236, 7.789, 19.784], [8.496, 6.141, 22.359], [3.231, 6.453, 18.239], [4.997, 4.705, 23.895], [8.424, 6.456, 20.171], [3.246, 8.799, 23.469], [1.542, 1.15, 20.297], [8.575, 10.389, 18.435], [1.492, 2.257, 23.851], [4.988, 6.421, 20.223], [6.537, 3.957, 18.186], [8.072, 4.544, 15.961], [6.748, 7.554, 21.88], [1.457, 8.924, 20.094], [1.324, 3.635, 19.625], [8.499, 1.139, 20.272], [5.097, 0.752, 16.666], [8.689, 3.649, 19.545], [4.999, 7.507, 23.832], [3.188, 9.242, 18.197], [6.824, 2.62, 19.688], [3.246, 10.275, 22.085], [10.358, 6.212, 18.288], [4.95, 3.707, 20.067], [4.996, 6.14, 22.36], [1.509, 10.355, 18.704], [5.752, 2.784, 15.07], [5.884, 4.537, 13.044], [0.37, 3.492, 11.194], [10.005, 5.376, 15.361], [1.072, 4.592, 16.532], [0.233, 7.23, 14.059], [2.41, 0.291, 12.209], [4.866, 3.007, 11.698], [0.487, 4.862, 13.269], [7.258, 1.367, 15.811], [8.61, 8.893, 19.782], [10.133, 8.849, 15.714], [3.997, 2.604, 16.362], [6.728, 8.308, 15.98], [5.019, 1.2, 20.044], [8.275, 5.365, 18.147], [3.032, 1.296, 18.186], [4.931, 8.929, 20.033], [6.637, 9.366, 18.268]]}, "notes_on_the_results": {"known_limit": "Where our DFT code holds a lanthanide's 4f shell in the core, it uses pslibrary's PAW files with an added f projector. That projector was set by agreement with VASP, so a repeat in VASP isn't wholly independent. "}, "run_times": ["melt and quench of 2 cells with the learned potential PET-MAD, 64 runs (163 atoms): 3,008 to 5,317 s each on 4 vCPUs (AMD EPYC, Intel Xeon).", "r²SCAN relaxation in our DFT code, 128 runs (163 atoms): 132 to 800 s each on 16 vCPUs (AMD EPYC, Intel Xeon).", "HSE06 single point in our DFT code, 4 runs (163 atoms): 485 to 1,202 s each on 16 vCPUs (AMD EPYC, Intel Xeon)."]}